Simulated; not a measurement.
{"material": "amorphous Hf₀.₈P₀.₂O₂.₁ on monolayer WSe₂", "family": "amorphous insulators on monolayer channels", "design": {"channel": "WSe2", "host": "Hf", "guest": "P", "share": 0.2, "nitrogen": 0}, "what": "one periodic stack of amorphous Hf₀.₈P₀.₂O₂.₁ and monolayer WSe₂, with two interfaces", "formula": "Hf32W12H8O88P8Se24", "method": "A stack is periodic, with one perfect trigonal prismatic sheet of 12 formula units between the two faces of a film of the insulator. The film was melted and quenched alone by the learned potential PET-MAD, with every mass set to 25 u, and four hydrogens on each face, which extra anions balance (two H₂O in an oxide). Restraints kept it within 21 Å, the anions apart, and each hydrogen on an anion near its face. That potential, with D3's dispersion, laid the sheet on the film and set the stack's height. Then r²SCAN+rVV10 relaxed its atoms for up to about eight steps at Γ, and r²SCAN at one other k-point lined up the sheet and the film's middle by the potentials at their atoms. The insulator's edges are medians over 6 cells of the glass alone, which PET-MAD quenched and r²SCAN relaxed. They are from PBE0 with 1/ε∞ of exact exchange, in one snapshot of PET-MAD's zero-point and 300 K vibrations. The sheet is cut from the 2H crystal, as r²SCAN+rVV10 relaxes that. Its edges are the free sheet's in HSE06, each moved as spin–orbit coupling moves r²SCAN's. The code is our DFT code, but for the crystal, the spin–orbit shifts and the glass's ε∞, which are VASP's.", "check_against_measurements": {"summary": "This method failed its check, against 20 barriers for holes by photoemission on MoS₂ and WS₂ of one or more layers. A change of insulator was 1.31 eV off (root mean square), where 0.5 was allowed and predicting no change gives 1.28. The values were 1.0 eV off, and the worst, one each of TiO₂ and ZnO, 2.5 eV. Three changes of channel on silica were 0.95 eV off, against 0.57. Six conduction edges by internal photoemission were from 0.4 eV too low to 1.4 eV too high. These figures are from before hydrogen was tethered to the anions in the melt. The channel's gap, which the barrier for electrons subtracts, is unchecked, as are the density, the permittivity and the bonds.", "properties": {}}, "caveats": ["The barriers rest on the dipoles of the film's faces, which the potential and the assumed amount of hydrogen set, and the standard errors leave that out. The potential feels no long-range field, and nothing keeps a film unpolarised. So a stack's barriers are for the film's middle, between faces whose own can differ by 2 eV. An insulator that is grown on a sheet may meet it quite differently, and its screening of the sheet's gap isn't included.", "A stack has a gap if r²SCAN gives it over 0.3 eV at its one k-point. The others are averaged in, and the mean is unsound if they are the majority.", "By our own rule, a cell is partly crystallised if its cations' strongest Bragg peak is over half a perfect crystal's. Glassy ones have 0.15 to 0.4 of it, and some lie between.", "The hybrid's gaps of these glasses can miss those of real films by about 2 eV either way. Silica's is 9.9 eV against a measured 8.9 (Afanas'ev and Stesmans, 2000).", "The quick quench leaves defects in some films, such as molecules of water, or silicon with under four anions."], "this_stack": {"electron_barrier_ev": 1.197, "hole_barrier_ev": 3.997, "r2scan_gap_at_one_k_point_ev": 2.288}, "mean_of_all_stacks": {"electron_barrier_ev": 1.611, "hole_barrier_ev": 3.583, "percent_with_a_gap": 100.0}, "partly_crystallised": false, "strongest_bragg_peak_of_the_cations": 0.309, "closest_pair_across_without_hydrogen": {"atoms": "Se–O", "angstrom": 3.09}, "hydrogens_on_no_anion": 0, "oxygens_with_two_or_more_hydrogens": 0, "quench_ps": 14.1, "structure_from_learned_potential": {"lattice_angstrom": [[11.424, 0.0, 0.0], [-5.712, 9.894, 0.0], [0.0, 0.0, 25.659]], "sites_fractional": [["W", 0.1656, 0.6869, 0.0601], ["Se", 0.8336, 0.3555, 0.9972], ["Se", 0.8326, 0.3538, 0.1257], ["W", 0.3334, 0.0215, 0.0603], ["Se", 0.9992, 0.6877, 0.9958], ["Se", 0.0004, 0.6876, 0.1257], ["W", 0.1659, 0.1867, 0.0608], ["Se", 0.834, 0.8544, 0.9957], ["Se", 0.8329, 0.8539, 0.1256], ["W", 0.3329, 0.5206, 0.0602], ["Se", 0.9997, 0.1867, 0.9958], ["Se", 0.9994, 0.187, 0.1257], ["W", 0.5007, 0.8542, 0.0603], ["Se", 0.166, 0.52, 0.9954], ["Se", 0.1655, 0.5207, 0.1243], ["W", 0.5, 0.3552, 0.0599], ["Se", 0.1662, 0.0204, 0.9958], ["Se", 0.1674, 0.0209, 0.1257], ["W", 0.6672, 0.6876, 0.0604], ["Se", 0.332, 0.3534, 0.9954], ["Se", 0.3332, 0.3547, 0.1253], ["W", 0.8332, 0.0206, 0.0607], ["Se", 0.5003, 0.6872, 0.9955], ["Se", 0.5001, 0.6876, 0.1247], ["W", 0.6659, 0.1873, 0.0608], ["Se", 0.3335, 0.8541, 0.9956], ["Se", 0.3334, 0.8537, 0.1246], ["W", 0.833, 0.5221, 0.061], ["Se", 0.5004, 0.1876, 0.9953], ["Se", 0.4996, 0.1897, 0.1243], ["W", 0.9998, 0.8541, 0.0609], ["Se", 0.6675, 0.5215, 0.9954], ["Se", 0.6655, 0.5206, 0.1255], ["W", 0.9998, 0.3533, 0.0606], ["Se", 0.6671, 0.021, 0.9958], ["Se", 0.6658, 0.0206, 0.1255], ["O", 0.4739, 0.5411, 0.7726], ["Hf", 0.2628, 0.9312, 0.3579], ["Hf", 0.7564, 0.1032, 0.5748], ["O", 0.9084, 0.2947, 0.5911], ["O", 0.7097, 0.0633, 0.2874], ["Hf", 0.9162, 0.8391, 0.3221], ["O", 0.2149, 0.5715, 0.8089], ["O", 0.0456, 0.0647, 0.671], ["O", 0.0378, 0.991, 0.2689], ["O", 0.9784, 0.8944, 0.4815], ["P", 0.8444, 0.8529, 0.4533], ["O", 0.0743, 0.0281, 0.7987], ["O", 0.2498, 0.896, 0.5507], ["O", 0.4661, 0.9563, 0.4764], ["O", 0.7999, 0.6249, 0.6992], ["O", 0.805, 0.6549, 0.3022], ["O", 0.2903, 0.3615, 0.6331], ["O", 0.7084, 0.2743, 0.4163], ["P", 0.8602, 0.623, 0.8221], ["O", 0.2586, 0.0979, 0.3177], ["O", 0.4627, 0.8496, 0.2599], ["O", 0.1065, 0.4761, 0.5284], ["P", 0.1465, 0.1212, 0.2969], ["O", 0.2863, 0.0164, 0.4266], ["Hf", 0.3241, 0.6225, 0.3822], ["O", 0.7276, 0.387, 0.5706], ["Hf", 0.5215, 0.1344, 0.6584], ["O", 0.0537, 0.8918, 0.605], ["O", 0.9143, 0.3071, 0.3337], ["Hf", 0.208, 0.4216, 0.4837], ["O", 0.8338, 0.984, 0.4576], ["Hf", 0.6205, 0.9449, 0.4523], ["Hf", 0.6197, 0.6076, 0.3255], ["O", 0.4754, 0.7655, 0.6196], ["O", 0.3137, 0.5596, 0.7074], ["O", 0.7665, 0.223, 0.8846], ["Hf", 0.397, 0.6713, 0.7802], ["O", 0.9565, 0.7375, 0.8588], ["O", 0.4395, 0.8325, 0.8311], ["O", 0.651, 0.4729, 0.494], ["O", 0.068, 0.1427, 0.342], ["P", 0.8041, 0.2775, 0.4582], ["O", 0.162, 0.543, 0.6184], ["O", 0.5383, 0.1992, 0.7925], ["O", 0.5002, 0.6438, 0.5426], ["O", 0.0261, 0.6894, 0.5514], ["Hf", 0.9527, 0.4826, 0.5593], ["O", 0.2641, 0.885, 0.2628], ["O", 0.2265, 0.4372, 0.3368], ["Hf", 0.724, 0.9843, 0.7251], ["O", 0.3774, 0.3946, 0.5041], ["O", 0.7519, 0.6547, 0.8026], ["Hf", 0.0522, 0.3006, 0.3762], ["O", 0.6596, 0.3176, 0.3007], ["Hf", 0.7409, 0.2809, 0.8173], ["O", 0.4851, 0.0661, 0.2193], ["O", 0.698, 0.7681, 0.6018], ["Hf", 0.0923, 0.4433, 0.7554], ["O", 0.1971, 0.3407, 0.7716], ["O", 0.5516, 0.516, 0.6822], ["O", 0.3552, 0.1417, 0.6197], ["O", 0.4628, 0.019, 0.3186], ["O", 0.913, 0.2543, 0.4362], ["P", 0.4291, 0.9646, 0.261], ["O", 0.0892, 0.8657, 0.7198], ["Hf", 0.5395, 0.5648, 0.47], ["O", 0.5047, 0.4637, 0.2765], ["O", 0.3115, 0.5673, 0.2217], ["Hf", 0.5807, 0.8756, 0.3274], ["Hf", 0.719, 0.2131, 0.3388], ["O", 0.6369, 0.3196, 0.6813], ["O", 0.4535, 0.6482, 0.3191], ["O", 0.2054, 0.2455, 0.2602], ["Hf", 0.046, 0.0941, 0.502], ["Hf", 0.8788, 0.9302, 0.6291], ["Hf", 0.3577, 0.0377, 0.4952], ["O", 0.0573, 0.3091, 0.6916], ["O", 0.1125, 0.5982, 0.7108], ["O", 0.6519, 0.0611, 0.8021], ["Hf", 0.1038, 0.3522, 0.6179], ["O", 0.1439, 0.4778, 0.4184], ["Hf", 0.2102, 0.0357, 0.6729], ["Hf", 0.4452, 0.9792, 0.7725], ["O", 0.5325, 0.7897, 0.4034], ["P", 0.5735, 0.7662, 0.5764], ["O", 0.8858, 0.1032, 0.7616], ["O", 0.9633, 0.65, 0.7766], ["Hf", 0.072, 0.1544, 0.7457], ["O", 0.5945, 0.0519, 0.7089], ["O", 0.2807, 0.9394, 0.8137], ["O", 0.6039, 0.804, 0.7608], ["O", 0.0708, 0.831, 0.3487], ["O", 0.9021, 0.359, 0.7765], ["O", 0.2203, 0.1051, 0.5238], ["O", 0.6282, 0.8989, 0.5432], ["O", 0.4989, 0.2317, 0.5227], ["Hf", 0.9956, 0.6707, 0.6941], ["O", 0.5406, 0.4144, 0.5837], ["O", 0.7152, 0.8215, 0.3131], ["Hf", 0.6969, 0.4823, 0.6437], ["O", 0.8468, 0.8164, 0.3969], ["Hf", 0.3273, 0.2772, 0.5681], ["O", 0.2946, 0.7725, 0.3672], ["O", 0.7927, 0.8511, 0.7002], ["O", 0.3613, 0.022, 0.7074], ["Hf", 0.3581, 0.407, 0.7117], ["O", 0.1717, 0.7816, 0.6355], ["O", 0.7904, 0.4768, 0.841], ["Hf", 0.6636, 0.6676, 0.7369], ["Hf", 0.2966, 0.6939, 0.6614], ["O", 0.5882, 0.0926, 0.5965], ["Hf", 0.0933, 0.872, 0.8005], ["O", 0.1434, 0.2701, 0.5512], ["O", 0.7284, 0.1523, 0.4967], ["O", 0.8608, 0.408, 0.4895], ["O", 0.1207, 0.237, 0.4469], ["O", 0.276, 0.2019, 0.7178], ["O", 0.3746, 0.5827, 0.4534], ["O", 0.9021, 0.5444, 0.6327], ["O", 0.5668, 0.5403, 0.3965], ["O", 0.9091, 0.0422, 0.5625], ["P", 0.6089, 0.3752, 0.5382], ["Hf", 0.3287, 0.4512, 0.2727], ["O", 0.665, 0.0352, 0.3829], ["O", 0.7787, 0.031, 0.6458], ["P", 0.1226, 0.8134, 0.5821], ["O", 0.3725, 0.8009, 0.7303], ["O", 0.7207, 0.7412, 0.4806], ["H", 0.706, 0.0699, 0.2501], ["H", 0.354, 0.6631, 0.2296], ["H", 0.2277, 0.9365, 0.2464], ["H", 0.5908, 0.3278, 0.2834], ["H", 0.4825, 0.2394, 0.7883], ["H", 0.6586, 0.0183, 0.8335], ["H", 0.362, 0.8098, 0.8528], ["H", 0.8023, 0.2727, 0.9166]]}, "structure_after_r2scan": {"lattice_angstrom": [[11.424, 0.0, 0.0], [-5.712, 9.894, 0.0], [0.0, 0.0, 25.659]], "sites_fractional": [["W", 0.1471, 0.7232, 0.058], ["Se", 0.814, 0.3914, 0.9937], ["Se", 0.8144, 0.3905, 0.1237], ["W", 0.3149, 0.0576, 0.0583], ["Se", 0.9807, 0.7239, 0.9933], ["Se", 0.9817, 0.7242, 0.1237], ["W", 0.1485, 0.2235, 0.0583], ["Se", 0.8149, 0.8904, 0.9931], ["Se", 0.8145, 0.8905, 0.1235], ["W", 0.314, 0.5571, 0.0583], ["Se", 0.9816, 0.224, 0.9936], ["Se", 0.9813, 0.2239, 0.1233], ["W", 0.4816, 0.8905, 0.0584], ["Se", 0.1475, 0.557, 0.9929], ["Se", 0.1472, 0.5573, 0.1232], ["W", 0.4817, 0.3906, 0.058], ["Se", 0.1481, 0.057, 0.9931], ["Se", 0.1485, 0.0573, 0.1236], ["W", 0.6481, 0.7239, 0.0582], ["Se", 0.3147, 0.3906, 0.9932], ["Se", 0.315, 0.3903, 0.1232], ["W", 0.8142, 0.0568, 0.0582], ["Se", 0.481, 0.7237, 0.9932], ["Se", 0.4815, 0.7239, 0.1232], ["W", 0.6476, 0.2234, 0.0586], ["Se", 0.3147, 0.8905, 0.9931], ["Se", 0.3137, 0.8896, 0.123], ["W", 0.8145, 0.5578, 0.0586], ["Se", 0.4817, 0.2238, 0.9931], ["Se", 0.4812, 0.2246, 0.1234], ["W", 0.9816, 0.8908, 0.0584], ["Se", 0.6485, 0.5575, 0.9931], ["Se", 0.6475, 0.5573, 0.1236], ["W", 0.9811, 0.3911, 0.0583], ["Se", 0.6471, 0.0566, 0.9933], ["Se", 0.6485, 0.0569, 0.1235], ["O", 0.4763, 0.5304, 0.7727], ["Hf", 0.2647, 0.9225, 0.3566], ["Hf", 0.7614, 0.093, 0.5763], ["O", 0.9122, 0.2847, 0.5927], ["O", 0.7129, 0.0555, 0.2885], ["Hf", 0.9181, 0.8314, 0.3214], ["O", 0.2173, 0.5612, 0.8083], ["O", 0.0501, 0.0508, 0.6724], ["O", 0.0428, 0.9825, 0.2685], ["O", 0.9817, 0.8825, 0.4821], ["P", 0.8494, 0.8442, 0.4532], ["O", 0.0779, 0.0155, 0.799], ["O", 0.2555, 0.8873, 0.5506], ["O", 0.4733, 0.9476, 0.4783], ["O", 0.8049, 0.6199, 0.6978], ["O", 0.8065, 0.6473, 0.3018], ["O", 0.2969, 0.354, 0.6323], ["O", 0.7113, 0.2627, 0.4184], ["P", 0.862, 0.6075, 0.8221], ["O", 0.2609, 0.092, 0.3191], ["O", 0.4679, 0.8478, 0.2593], ["O", 0.1104, 0.4598, 0.5308], ["P", 0.1485, 0.1131, 0.2972], ["O", 0.2928, 0.0061, 0.4263], ["Hf", 0.3264, 0.6131, 0.3823], ["O", 0.7318, 0.379, 0.5711], ["Hf", 0.5278, 0.1272, 0.6603], ["O", 0.0578, 0.8801, 0.6051], ["O", 0.9142, 0.2965, 0.3357], ["Hf", 0.2124, 0.4107, 0.4834], ["O", 0.8407, 0.9766, 0.4581], ["Hf", 0.6246, 0.9331, 0.4526], ["Hf", 0.6209, 0.5987, 0.3242], ["O", 0.4804, 0.7526, 0.6207], ["O", 0.3169, 0.5501, 0.7083], ["O", 0.8077, 0.2247, 0.8852], ["Hf", 0.4005, 0.6612, 0.7812], ["O", 0.9575, 0.7228, 0.8584], ["O", 0.4444, 0.823, 0.8325], ["O", 0.6566, 0.4654, 0.4943], ["O", 0.0662, 0.1312, 0.3419], ["P", 0.8089, 0.2665, 0.4597], ["O", 0.1667, 0.5348, 0.6194], ["O", 0.5483, 0.1864, 0.7993], ["O", 0.5048, 0.6332, 0.5427], ["O", 0.0339, 0.6785, 0.5522], ["Hf", 0.9572, 0.4714, 0.5606], ["O", 0.2702, 0.8832, 0.2646], ["O", 0.2289, 0.4281, 0.3372], ["Hf", 0.7288, 0.975, 0.7265], ["O", 0.3816, 0.3833, 0.5036], ["O", 0.752, 0.6366, 0.8025], ["Hf", 0.0547, 0.2912, 0.3761], ["O", 0.658, 0.3092, 0.3045], ["Hf", 0.7558, 0.2682, 0.8211], ["O", 0.4878, 0.0675, 0.2204], ["O", 0.7024, 0.7549, 0.6031], ["Hf", 0.0971, 0.4333, 0.7546], ["O", 0.2003, 0.3299, 0.772], ["O", 0.5551, 0.5065, 0.6826], ["O", 0.361, 0.1321, 0.6203], ["O", 0.4694, 0.0144, 0.3196], ["O", 0.9181, 0.244, 0.4374], ["P", 0.4356, 0.9638, 0.2611], ["O", 0.0956, 0.8546, 0.7208], ["Hf", 0.5435, 0.5552, 0.4691], ["O", 0.5037, 0.4567, 0.2756], ["O", 0.305, 0.5597, 0.2223], ["Hf", 0.581, 0.8668, 0.3273], ["Hf", 0.7183, 0.2026, 0.3404], ["O", 0.6425, 0.3139, 0.6819], ["O", 0.4552, 0.6405, 0.3191], ["O", 0.2066, 0.2378, 0.2611], ["Hf", 0.0499, 0.0837, 0.5023], ["Hf", 0.8828, 0.9192, 0.6305], ["Hf", 0.3633, 0.0286, 0.4947], ["O", 0.068, 0.3013, 0.6907], ["O", 0.1174, 0.5898, 0.7109], ["O", 0.6594, 0.0463, 0.8033], ["Hf", 0.1112, 0.3445, 0.6167], ["O", 0.1472, 0.4682, 0.4193], ["Hf", 0.2165, 0.0246, 0.6735], ["Hf", 0.4505, 0.9702, 0.7746], ["O", 0.5347, 0.7788, 0.4042], ["P", 0.5784, 0.7542, 0.5773], ["O", 0.8929, 0.096, 0.7612], ["O", 0.9634, 0.6345, 0.776], ["Hf", 0.0782, 0.1432, 0.7464], ["O", 0.6006, 0.0457, 0.7109], ["O", 0.2829, 0.9275, 0.8137], ["O", 0.6072, 0.7931, 0.7614], ["O", 0.073, 0.8239, 0.3489], ["O", 0.9054, 0.3484, 0.7747], ["O", 0.2252, 0.0943, 0.5234], ["O", 0.6342, 0.8884, 0.5452], ["O", 0.5046, 0.2231, 0.5226], ["Hf", 0.9993, 0.6609, 0.6944], ["O", 0.5445, 0.406, 0.5834], ["O", 0.717, 0.8139, 0.3139], ["Hf", 0.7005, 0.4748, 0.6435], ["O", 0.852, 0.8095, 0.3968], ["Hf", 0.3323, 0.2662, 0.5679], ["O", 0.3003, 0.7654, 0.3667], ["O", 0.7977, 0.8422, 0.7018], ["O", 0.3676, 0.0152, 0.7094], ["Hf", 0.3611, 0.3975, 0.7118], ["O", 0.1801, 0.7756, 0.636], ["O", 0.7955, 0.4623, 0.8414], ["Hf", 0.6667, 0.657, 0.7373], ["Hf", 0.3017, 0.6852, 0.6624], ["O", 0.5953, 0.0847, 0.5989], ["Hf", 0.0957, 0.8591, 0.8011], ["O", 0.1479, 0.2574, 0.5511], ["O", 0.7347, 0.1421, 0.4983], ["O", 0.8662, 0.3974, 0.4909], ["O", 0.1253, 0.2261, 0.4469], ["O", 0.2804, 0.1926, 0.7172], ["O", 0.3782, 0.5714, 0.4532], ["O", 0.9062, 0.5342, 0.633], ["O", 0.5702, 0.5315, 0.3959], ["O", 0.9151, 0.0329, 0.5641], ["P", 0.6136, 0.3669, 0.5383], ["Hf", 0.3279, 0.4444, 0.2714], ["O", 0.6664, 0.0245, 0.3839], ["O", 0.7831, 0.0201, 0.6471], ["P", 0.1291, 0.8041, 0.5822], ["O", 0.3781, 0.7927, 0.7312], ["O", 0.7229, 0.734, 0.4798], ["H", 0.7144, 0.064, 0.2511], ["H", 0.3467, 0.6567, 0.2262], ["H", 0.2305, 0.9264, 0.2445], ["H", 0.5882, 0.3137, 0.2851], ["H", 0.4957, 0.2307, 0.802], ["H", 0.6634, 0.9984, 0.8337], ["H", 0.3712, 0.8016, 0.8565], ["H", 0.8756, 0.2447, 0.9114]]}, "definitions": "The barrier for holes is the channel's valence edge less the insulator's, and that for electrons is the insulator's conduction edge less the channel's. By our own rule, the glass's valence edge passes over one filled level for every 20 anions, which in oxides usually puts it 0.2 to 0.7 eV under the highest, and with nitrogen can put it further. Its conduction edge passes over up to as many empty levels that are spread over fewer than ten atoms.", "run_times": ["r²SCAN and HSE06 on the channel in our DFT code, 2 runs (3 to 12 atoms): 24 to 45 s each on 16 vCPUs (AMD EPYC, Intel Xeon).", "melt, quench and vibrations of the glass with PET-MAD, 6 runs (93 atoms): 1,009 to 1,897 s each on 4 vCPUs (AMD EPYC, Intel Xeon).", "r²SCAN relaxation of the glass in our DFT code, 6 runs (93 atoms): 113 to 845 s each on 16 vCPUs (AMD EPYC).", "levels of the glass in our DFT code, once with HSE06 and twice with dielectric-dependent PBE0, 6 runs (93 atoms): 370 to 1,429 s each on 16 vCPUs (AMD EPYC, Intel Xeon).", "melt and quench of the film with PET-MAD, 16 runs (136 atoms): 2,160 to 2,617 s each on 4 vCPUs (AMD EPYC).", "relaxation of the sheet on the film with PET-MAD and D3, 16 runs (172 atoms): 290 to 881 s each on 4 vCPUs (AMD EPYC, Intel Xeon).", "r²SCAN+rVV10 relaxation of the stack in our DFT code, 16 runs (172 atoms): 101 to 336 s each on 16 vCPUs (AMD EPYC, Intel Xeon)."]}